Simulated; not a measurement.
{"formula": "Ba4OSe3", "space_group": "Pmm2", "property": "effective masses", "method": {"name": "r²SCAN+rVV10 without spin–orbit coupling or phonons, as the bare bands' conductivity masses, averaged over each edge's carriers at 300 K", "program": "The DFT code and BoltzTraP2 26.3.1", "known_error": "In our tests against HSE06 with spin–orbit coupling, r²SCAN's mean masses were 8% off for the electrons of 12 semiconductors and 13% off for the holes of nine, which were mostly too light."}, "notes": ["A carrier's mass is the harmonic mean over directions.", "The distance to the next band is the least at one k-point, among the states within 0.1 eV of the edge.", "The remaining notes are on the crystal's structure and ground state.", "The gap in r²SCAN+rVV10 is typically 20 to 30% too narrow, by our tests."], "structure": {"cell": {"a": 4.442, "b": 9.029, "c": 6.563}, "sites": [["Ba", "1a", 0, 0, 0], ["Ba", "1b", 0, 0.5, 0.0693], ["Ba", "2h", 0.5, 0.2184, 0.5637], ["O", "1a", 0, 0, 0.6225], ["Se", "1b", 0, 0.5, 0.5705], ["Se", "2h", 0.5, 0.2449, 0.0714]], "relaxed_in": "r²SCAN+rVV10", "starting_structure": "a calculated one from the Open Quantum Materials Database"}, "values": {"electron_mass_mₑ": 0.45, "electron_masses_by_direction_mₑ": {"along a": 0.32, "along b": 0.36, "along c": 1.4}, "electron_density_of_states_mass_mₑ": 0.54, "effective_density_of_conduction_states_at_300_K_per_cm3": 9.9e+18, "conduction_bottom_at": "Γ", "distance_to_the_next_conduction_band_eV": 0.89, "hole_mass_mₑ": 1.2, "hole_masses_by_direction_mₑ": {"along a": 0.56, "along b": 2.4, "along c": 2.4}, "hole_density_of_states_mass_mₑ": 1.6, "effective_density_of_valence_states_at_300_K_per_cm3": 5e+19, "valence_top_at": "Γ", "distance_to_the_next_valence_band_eV": 0.02}, "ground_state": {"method": "r²SCAN+rVV10", "program": "dft", "energy_above_hull_meV_per_atom": 119, "magnetic_order": "none"}, "notes_on_the_results": {"notes": ["The remaining notes are on the crystal's structure and ground state.", "The crystal's relaxation began in space group Pm with 8 atoms in the primitive cell, and ended within 0.03 Å of the higher symmetry of space group Pmm2."]}, "run_times": {"this_property": ["r²SCAN+rVV10 single point with band energies, 6 runs (8 atoms, 36 k-points): from 10 s (bands at 134 k-points) to 17 s (bands at 320 k-points) on 16 vCPUs (AMD EPYC), summing to 83 s.", "BoltzTraP2, band interpolation and Boltzmann transport (8 atoms, 7 bands, 708 irreducible k-points): 29 s on 4 vCPUs (AMD EPYC).", "Together these used 24 vCPU-minutes."]}}